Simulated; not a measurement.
{"formula": "Sr2ZnRhO6", "space_group": "I4/m", "property": "effective masses", "method": {"name": "r²SCAN without spin–orbit coupling or phonons, as the bare bands' conductivity masses, averaged over each edge's carriers at 300 K", "program": "The DFT code and BoltzTraP2 26.3.1", "known_error": "We have no test on magnets, whose masses depend strongly on the functional."}, "notes": ["A carrier's mass is the harmonic mean over directions.", "The distance to the next band is the least at one k-point, among the states within 0.1 eV of the edge.", "The moments are held in their order, which a real crystal may have lost at 300 K. Another order, even of nearly the same energy, can halve or double a heavy mass.", "The remaining notes are on the crystal's structure and ground state.", "r²SCAN can choose the wrong magnetic order, or give one to a crystal that really has none."], "caution": "Some of these results are doubtful; see the notes after them.", "values": {"electron_mass_mₑ": 1.6, "electron_masses_by_direction_mₑ": {"in the ab plane": 1.1, "along c": 20}, "electron_density_of_states_mass_mₑ": 2.2, "effective_density_of_conduction_states_at_300_K_per_cm3": 8.2e+19, "distance_to_the_next_conduction_band_of_its_spin_eV": 0.24, "hole_mass_mₑ": 2.5, "hole_masses_by_direction_mₑ": {"in the ab plane": 2.4, "along c": 2.8}, "hole_density_of_states_mass_mₑ": 2.4, "effective_density_of_valence_states_at_300_K_per_cm3": 9.6e+19, "distance_to_the_next_valence_band_of_its_spin_eV": 0.15}, "structure": {"cell": {"a": 5.522, "c": 8.014}, "sites": [["Sr", "4d", 0, 0.5, 0.25], ["Zn", "2a", 0, 0, 0], ["Rh", "2b", 0, 0, 0.5], ["O", "4e", 0, 0, 0.2591], ["O", "8h", 0.2153, 0.2998, 0]], "relaxed_in": "r²SCAN", "starting_structure": "a calculated one from the Open Quantum Materials Database"}, "ground_state": {"method": "r²SCAN", "program": "dft", "energy_above_hull_meV_per_atom": 0, "magnetic_order": "antiferromagnetic"}, "notes_on_the_results": {"notes": ["HSE06 puts a band edge in another valley, so the masses may differ from these.", "The gap of these bands, 0.47 eV, is well under HSE06's, 1.27, but HSE06 can overstate the gaps of such compounds, so either may be the nearer.", "The real crystal may be a metal, without these band edges.", "The magnetic cell is twice as large as the crystal's primitive cell. That folds the bands, so the next band can be the same one, brought from another wavevector.", "The remaining notes are on the crystal's structure and ground state.", "The crystal's relaxation began in space group P-1 with 10 atoms in the primitive cell, and ended within 0.03 Å of the higher symmetry of space group I4/m.", "Without a U, the gap in r²SCAN of a compound with moments on an open d shell can be several times too narrow.", "The ground state leaves out spin–orbit coupling, which is strong on Rh, and can change or remove the moments, and with them the order and any gap."]}, "run_times": {"this_property": ["r²SCAN single point with band energies, 5 runs (20 atoms, 150 k-points, spin-polarised): from 20 s (bands at 110 k-points) to 74 s (bands at 266 k-points) on 16 vCPUs, summing to 3.5 min.", "BoltzTraP2, band interpolation and Boltzmann transport (20 atoms, 18 bands, 633 irreducible k-points): 15 s on 4 vCPUs (AMD EPYC).", "Together these used 57 vCPU-minutes."]}}